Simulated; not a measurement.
{"formula": "BiMg2O2(PO4)", "space_group": "Cmcm", "property": "lattice thermal conductivity", "of": {"temperature_K": 300}, "method": {"name": "harmonic phonons by finite displacements in r²SCAN", "program": "Our DFT code for the forces and phonopy 4.13 for the interpolation, with our own scripts for the force constants and sums", "known_error": "In our tests of r²SCAN, 11 of 136 crystals with a measured structure had an imaginary mode, and in 7 crystals whose lowest mode was at 20i to 73i cm⁻¹, VASP's lay within 9 cm⁻¹ of it."}, "notes": ["Wavevectors q are in the reciprocal axes of the conventional cell. After ≡ comes the shortest equivalent one.", "The vibrations are calculated without spin–orbit coupling, which can shift them with such heavy atoms.", "The remaining notes are on the crystal's structure and ground state.", "With spin–orbit coupling a gap in r²SCAN is usually too narrow, so it needn't be nearer the real one than the gap without."], "values": {"conductivity_W_per_m_K": null}, "structure": {"cell": {"a": 7.802, "b": 11.939, "c": 5.285}, "sites": [["Bi", "4c", 0, 0.0969, 0.25], ["Mg", "8g", 0.1954, 0.4037, 0.25], ["P", "4c", 0, 0.698, 0.25], ["O", "8e", 0.1712, 0, 0], ["O", "8f", 0, 0.3764, 0.5079], ["O", "8g", 0.1622, 0.7691, 0.25]], "relaxed_in": "r²SCAN", "starting_structure": "a calculated one from the Materials Project"}, "ground_state": {"method": "r²SCAN", "program": "our DFT code", "energy_above_hull_meV_per_atom": 0, "magnetic_order": "none"}, "notes_on_the_results": {"notes": ["No conductivity was calculated, since the Boltzmann equation needs every phonon to be real.", "There are imaginary modes at 1 of the 6 wavevectors that were calculated. The lowest calculated mode is 43i cm⁻¹ at the zone-boundary point q = (1, 0, 0) ≡ (0, 1, 0). It has 68% of its kinetic energy on O, 17% on Bi and 12% on P. O moves furthest. So the crystal would distort at 0 K, unless zero-point motion prevents it. Heat can make such a structure stable, which harmonic phonons can't show.", "The remaining notes are on the crystal's structure and ground state.", "Without spin–orbit coupling, a wide gap in r²SCAN of an oxide of Bi is typically within about 10% of the measured edge of absorption."]}, "run_times": {"this_property": ["Our DFT code, r²SCAN single point (20 atoms, 64 k-points): 19 s on 4 vCPUs (AMD EPYC).", "Our DFT code, r²SCAN single point, 81 runs: from 8 s (20 atoms, 64 k-points) to 31 s (40 atoms, 32 k-points) on 16 vCPUs (AMD EPYC), summing to 25 min.", "Our DFT code, r²SCAN DFPT permittivity and Born charges with their ground state (20 atoms, 48 k-points, further k-points of its own for the field's response): 12 s on 16 vCPUs (AMD EPYC).", "phonopy, phonon spectrum and thermal properties from given force constants (20 atoms): 5 s on 4 vCPUs (AMD EPYC).", "phonopy, phonon density of states from given force constants (20 atoms): 3 s on 4 vCPUs (AMD EPYC).", "Together these used 6.6 vCPU-hours."]}}